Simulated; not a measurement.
{"formula": "Nd2Ti2O5S2", "space_group": "I4/mmm", "property": "phonon spectrum", "method": {"name": "harmonic phonons by finite displacements in r²SCAN", "program": "Our DFT code for the forces and phonopy 4.13 for the interpolation, with our own scripts for the force constants and sums", "known_error": "In our tests of r²SCAN on insulators without moments, the highest optical frequency at Γ, without any longitudinal shift, was typically 1.3% from the measured one (91 crystals) and the entropy at 298 K 1.2% (62), with nine in ten within about 6 and 4%, but one soft polar mode was 30% too low."}, "notes": ["The force constants are from frozen waves at 4 distinct wavevectors, on a superlattice that is at least 7 Å across.", "The LO–TO splitting is from Born charges and ε∞ found by perturbation theory in our DFT code with r²SCAN.", "The optical frequencies at Γ are without the shift of the longitudinal modes.", "The sums over the modes are given whether or not the crystal survives to each temperature, and leave out anharmonicity and thermal expansion.", "The sums also lack the part of the 4f electrons that are held in the core.", "An instability between the calculated wavevectors could be missed, as could a weak one to a uniform strain.", "The Debye temperature is that of a Debye spectrum with the same mean frequency, and can lie far from the usual one, which rests on the sound waves.", "The dispersion's lines are in the reciprocal axes of the conventional cell, and run from Γ up to the wave that doubles the primitive cell. A point with * is interpolated, which is least sure for the lowest branches, and can make a real mode imaginary. At ζ = 0 the longitudinal modes have their shift for that direction. On a superlattice under 10 Å across, a low mode with * can be off by half or more, as one was in our test of HfVGe. Here the interpolation may well make the lowest modes too soft.", "Wavevectors q are in the reciprocal axes of the conventional cell.", "Our tests of these vibrations against measurement had no crystal with a partly filled 4f shell in the core.", "The remaining notes are on the crystal's structure and ground state.", "Nd is calculated as trivalent, with its 4f electrons held in the core, so their moment and levels are left out. Its PAW file is pslibrary's, regenerated with an added f projector that was set by agreement with VASP.", "The gap in r²SCAN is typically 20 to 30% too narrow, by our tests."], "caution": "Some of these results are doubtful; see the notes after them.", "structure": {"cell": {"a": 3.847, "c": 23.306}, "sites": [["Nd", "4e", 0, 0, 0.3349], ["Ti", "4e", 0, 0, 0.0769], ["O", "2a", 0, 0, 0], ["O", "8g", 0, 0.5, 0.0958], ["S", "4e", 0, 0, 0.2032]], "relaxed_in": "r²SCAN", "starting_structure": "a measured one from the Crystallography Open Database"}, "values": {"has_imaginary_modes": false, "highest_frequency_cm-1": 1027, "optical_frequencies_at_gamma_cm-1": [63, 63, 86, 86, 100, 100, 118, 169, 201, 201, 209, 217, 217, 236, 236, 250, 250, 273, 273, 273, 295, 307, 356, 433, 480, 480, 481, 481, 575, 888], "highest_longitudinal_frequency_at_gamma_cm-1": 1027, "frequencies_at_zone_boundary_cm-1": {"q = (0, 0, 1)": [35, 35, 47, 47, 71, 84, 91, 91, 98, 98, 188, 201, 201, 217, 217, 236, 236, 250, 250, 273, 273, 273, 286, 295, 307, 356, 480, 480, 482, 482, 495, 575, 1027], "q = (1/2, 0, 1/2)": [74, 91, 93, 99, 119, 132, 132, 167, 171, 189, 215, 216, 228, 252, 253, 266, 278, 313, 318, 324, 362, 367, 381, 383, 383, 394, 397, 469, 483, 484, 536, 680, 838], "q = (1/2, 1/2, 0)": [112, 112, 132, 133, 138, 139, 167, 170, 179, 211, 211, 222, 252, 255, 262, 284, 289, 333, 335, 351, 351, 383, 392, 393, 393, 412, 412, 452, 498, 499, 582, 743, 836]}, "dispersion_cm-1": {"(ζ, 0, 0)": {"ζ = 0": [0, 0, 0, 63, 63, 86, 100, 100, 118, 140, 169, 201, 209, 217, 217, 233, 236, 247, 250, 273, 273, 273, 295, 307, 356, 433, 434, 480, 480, 481, 575, 610, 888], "ζ = 1/2*": [74, 91, 93, 99, 119, 132, 132, 164, 175, 187, 215, 219, 225, 252, 253, 268, 276, 313, 318, 324, 362, 367, 381, 383, 383, 394, 397, 469, 482, 484, 536, 680, 838], "ζ = 1": [35, 35, 47, 47, 71, 84, 91, 91, 98, 98, 188, 201, 201, 217, 217, 236, 236, 250, 250, 273, 273, 273, 286, 295, 307, 356, 480, 480, 482, 482, 495, 575, 1027]}, "(ζ, ζ, 0)": {"ζ = 0": [0, 0, 0, 63, 63, 86, 100, 100, 118, 140, 169, 201, 209, 217, 217, 233, 236, 247, 250, 273, 273, 273, 295, 307, 356, 433, 434, 480, 480, 481, 575, 610, 888], "ζ = 1/4*": [64, 93, 107, 115, 119, 145, 174, 188, 195, 210, 224, 249, 252, 257, 257, 262, 276, 278, 284, 290, 318, 322, 336, 359, 384, 430, 439, 442, 478, 488, 537, 683, 845], "ζ = 1/2": [112, 112, 132, 133, 138, 139, 167, 170, 179, 211, 211, 222, 252, 255, 262, 284, 289, 333, 335, 351, 351, 383, 392, 393, 393, 412, 412, 452, 498, 499, 582, 743, 836]}, "(0, 0, ζ)": {"ζ = 0": [0, 0, 0, 63, 63, 86, 86, 100, 100, 118, 183, 201, 201, 217, 217, 236, 236, 250, 250, 273, 273, 273, 286, 295, 307, 356, 480, 480, 481, 481, 495, 575, 1027], "ζ = 1/2*": [21, 21, 40, 57, 57, 89, 89, 99, 99, 107, 185, 201, 201, 217, 217, 236, 236, 250, 250, 273, 273, 273, 286, 295, 307, 356, 480, 480, 481, 481, 495, 575, 1027], "ζ = 1": [35, 35, 47, 47, 71, 84, 91, 91, 98, 98, 188, 201, 201, 217, 217, 236, 236, 250, 250, 273, 273, 273, 286, 295, 307, 356, 480, 480, 482, 482, 495, 575, 1027]}}, "density_of_states": {"bin_width_cm-1": 100, "percent_of_modes": [7, 22, 28, 19, 14, 3, 2, 1, 3, 0, 0]}, "mean_frequency_cm-1": 304, "mean_frequency_by_element_cm-1": {"Nd": 138, "Ti": 296, "O": 394, "S": 252}, "debye_temperature_of_the_mean_frequency_K": 583, "widest_gap_cm-1": 93, "branch_groups": [{"branches": 32, "range_cm-1": [0, 743], "kinetic_energy_percent": {"O": 44, "Nd": 19, "S": 19, "Ti": 19}}, {"branches": 1, "range_cm-1": [836, 1027], "kinetic_energy_percent": {"O": 92}}], "zero_point_energy_meV_per_atom": 56.5, "vibrational_free_energy_meV_per_atom": {"50 K": 56, "100 K": 55, "200 K": 44, "298 K": 25, "600 K": -71, "1000 K": -255}, "vibrational_entropy_J_per_K_mol_atoms": {"50 K": 1.4, "100 K": 5.5, "200 K": 14.6, "298 K": 22.1, "600 K": 37.7, "1000 K": 50.0}, "isochoric_heat_capacity_J_per_K_mol_atoms": {"50 K": 3.2, "100 K": 9.2, "200 K": 17.0, "298 K": 20.5, "600 K": 23.6, "1000 K": 24.4}, "isochoric_specific_heat_at_298_K_J_per_g_K": 0.426, "mean_on_site_force_constant_N_per_m": {"Nd": 200, "Ti": 316, "O": 176, "S": 128}, "rms_displacement_along_one_axis_at_298_K_Å": null, "rms_displacement_along_one_axis_at_0_K_Å": null, "rms_displacement_by_axis_at_298_K_Å": null}, "ground_state": {"method": "r²SCAN", "program": "our DFT code", "energy_above_hull_meV_per_atom": 0, "magnetic_order_without_4f_moments": "none"}, "notes_on_the_results": {"notes": ["No mode is imaginary at the wavevectors that were calculated. Between them the interpolation dips to 57i cm⁻¹ in a few modes, which is probably its own error. Calculated directly at q = (1/8, 1/8, 0), where it gave 53i, the lowest mode is 50 cm⁻¹.", "The zone's boundary is listed only where a wave doubles the cell. The softest mode there has 65% of its kinetic energy on Nd, 15% on S and 13% on O, and moves the atoms mostly perpendicular to c.", "The displacements are unsettled and may be far off, and the sums at 50 to 200 K are less sure than the rest, since they rest on the longest waves, which the interpolation makes too soft."]}, "run_times": {"this_property": ["Our DFT code, r²SCAN single point, 2 runs (11 atoms): 14 s (200 k-points) and 21 s (160 k-points) on 4 vCPUs (AMD EPYC).", "Our DFT code, r²SCAN single point, 38 runs: from 12 s (11 atoms, 200 k-points) to 1.9 min (88 atoms, 20 k-points) on 16 vCPUs (AMD EPYC), summing to 23 min.", "Our DFT code, r²SCAN DFPT permittivity and Born charges with their ground state (11 atoms, 128 k-points, 512-point k-mesh for the field's response in a reduced basis, 1,536-point k-mesh for the sum of the electric susceptibility): 3.6 min on 16 vCPUs (AMD EPYC).", "phonopy, phonon spectrum and thermal properties from given force constants (11 atoms): 3 s on 4 vCPUs (AMD EPYC).", "phonopy, phonon density of states from given force constants (11 atoms): 2 s on 4 vCPUs (AMD EPYC).", "phonopy, phonon dispersion from given force constants (11 atoms): 2 s on 4 vCPUs (AMD EPYC).", "Together these used 7.1 vCPU-hours."]}}